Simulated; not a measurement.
{"formula": "Ta", "space_group": "P6_3/mmc", "property": "optical response and colour of a metal", "method": {"name": "r²SCAN", "program": "dft", "known_error": "In our tests on 21 metals, its reflectance near 633 nm missed the measured one by 4 percentage points in the median, but by 19 to 28 in copper, TiN and AuAl₂, and in an earlier test by 38 in VN."}, "notes": ["The spectrum is that of independent particles, without local fields or spin–orbit coupling. The free electrons' damping isn't calculated, but taken as 0.1 eV. The transitions between bands are smeared by 0.1 eV, and their lifetimes, which would smooth peaks and dips, are left out.", "A reflectance is a flat surface's at normal incidence, and the colour is that of its mirror reflection in daylight. They and ε are means over polarisations. The film is free-standing and has that mean ε, and the sunlight is AM1.5G. The sphere is far smaller than the wavelength, and a value for a range is a mean over photon energy.", "The lowest plasmon is taken as the first energy at which ε₁ rises through zero with an ε₂ under 2, or under 5 if that zero is sharp. The strongest peak of energy loss can lie far higher. Over 8 eV ε₁ often grazes zero, so the plasmon can be many eV wide, and another zero could have counted. Its energy hasn't been tested against measurement."], "caution": "The crystal's structure or ground state is in some doubt; see the notes after the results.", "values": {"unscreened_plasma_energy_of_free_electrons_eV": 2.76, "least_unscreened_plasma_energy_over_polarisations_eV": 2.42, "polarisation_of_plasmon_and_onset": "across c", "lowest_plasmon_eV": 21.44, "interband_onset_eV": null, "reflectance_percent": {"450 nm": 63, "550 nm": 61, "633 nm": 59, "650 nm": 59}, "permittivity_at_633_nm": {"ε1": 7.7, "ε2": 34}, "interband_ε2": {"0.5 eV": 65, "0.75 eV": 39, "1 eV": 42, "1.25 eV": 41, "1.5 eV": 39, "2 eV": 34, "3 eV": 21, "5 eV": 12}, "colour_CIELAB": {"L*": 82, "a*": 0, "b*": -1, "C*": 2}, "sunlight_absorbed_by_an_opaque_piece_percent": 39, "daylight_through_a_10_nm_film_percent": 12, "width_of_hyperbolic_range_eV": 0.0, "absorption_of_a_small_sphere_in_water_um2_per_um3": {"400 to 700 nm": 9.1, "700 to 1350 nm": 3.1}, "mean_interband_ε2_from_800_to_2500_nm": 43}, "measured": ["Measured on Ta (Im-3m): plasma energy 6.2 eV.", "Measured on Ta (Im-3m): plasma energy 7.2 eV (295 K, Drude fit)."], "structure": {"cell": {"a": 5.446, "c": 8.67}, "sites": [["Ta", "2a", 0, 0, 0], ["Ta", "4f", "1/3", "2/3", 0.0621], ["Ta", "6h", 0.8294, 0.6588, 0.25]], "relaxed_in": "r²SCAN", "starting_structure": "a calculated one from the Open Quantum Materials Database"}, "ground_state": {"method": "r²SCAN", "program": "dft", "energy_above_hull_meV_per_atom": 96, "magnetic_order": "none"}, "notes_on_the_results": {"notes": ["The free electrons' plasma energy is 2.76 eV (2.9 across c and 2.4 along c). The plasmon is given for light polarised across c, where the crystal conducts best. That polarisation's ε₁ first rises through zero at 0.71 eV, but with an ε₂ of 44 that is too damped to count as a plasmon. The lowest zero that is sharp, or has little loss, is the plasmon at 21.44 eV.", "Up to 8 eV, the mean ε₂ of the transitions between bands has a local peak of 14 at 5.8 eV. For light polarised across c, the ε₂ of the transitions between bands is already over 1 at 0.3 eV, the lowest energy that is looked at, so no onset is given. A clear window, in which it stays under 1 just above the plasmon, is looked for only where the plasmon lies under 5 eV.", "Between 0.5 and 5 eV, a small sphere of it in water absorbs with its most prominent peak at 4.14 eV, where its cross-section for each volume is 41 μm² per μm³ and ε is −1.1 + 9.2i for the polarisation that absorbs most. The sphere's plasmon needs ε₁ near −3.5 and a small ε₂.", "From 4.48 eV to 5.76 eV, ε₁ is negative for one polarisation and positive for another, and that is the widest of several such stretches. But to count as hyperbolic it has to be larger in size than ε₂ in both, and no such range is 0.05 eV wide. Within that stretch it comes nearest at 4.86 eV, where ε is 2.5 + 10i across c and −2.8 + 12i along c.", "The remaining notes are on the crystal's structure and ground state.", "The crystal lies 96 meV per atom above another structure of this formula, a measured one (COD 2105715) in space group P-42_1m."]}, "run_times": {"this_property": ["r²SCAN single point with independent-particle optics (12 atoms, 320 k-points, 205 bands, k·p interpolation between the k-points): 2.6 min on 4 vCPUs (Intel Xeon)."]}}